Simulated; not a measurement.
{"formula": "Fe5Pd5Pt2", "space_group": "C2/m", "property": "plasma frequency and Fermi velocity", "method": {"name": "r²SCAN", "program": "The DFT code and BoltzTraP2 26.3.1", "known_error": "In our tests on 28 metals, its plasma frequencies missed the measured ones by 13% in the median and were mostly too high, most of all in the magnets Fe and FeSn, at 1.7 and 2.6 times the measured."}, "notes": ["BoltzTraP2 interpolated the bands from 14336 irreducible k-points. The sums over the Fermi surface are at 300 K, without spin–orbit coupling. The plasma frequency is Drude's, unscreened. All electrons are taken to have one mean free path λ, which isn't calculated. Correlations that make electrons heavier are left out.", "These are the figures of the magnetic order that is given, and can change much with that order.", "The remaining notes are on the crystal's structure and ground state.", "r²SCAN puts the magnetic metals Cr, Fe and Co too low in energy beside many of their compounds, so one that has been made can seem unstable, most of all where that element is among its competing phases.", "r²SCAN can give a metal moments that are too large, or that the real one lacks, and can choose the wrong order."], "structure": {"cell": {"a": 12.401, "b": 4.4, "c": 7.26, "beta": 121.1}, "sites": [["Fe", "2a", 0, 0, 0], ["Fe", "4i", 0.0776, 0, 0.3876], ["Fe", "4i", 0.2389, 0, 0.2108], ["Pd", "2d", 0, 0.5, 0.5], ["Pd", "4i", 0.3207, 0, 0.6309], ["Pd", "4i", 0.4157, 0, 0.0701], ["Pt", "4i", 0.1581, 0, 0.7935]], "relaxed_in": "r²SCAN", "starting_structure": "a calculated one from the Alexandria database"}, "values": {"plasma_frequency_eV": 4.68, "rms_fermi_velocity_1e5_m_per_s": 4.5, "resistivity_times_mean_free_path_1e-16_ohm_m2": 14.0, "lowest_plasma_frequency_eV": 4.46, "highest_plasma_frequency_eV": 4.94, "resistivity_times_mean_free_path_along_best_axis_1e-16_ohm_m2": 13.1, "resistivity_times_mean_free_path_along_worst_axis_1e-16_ohm_m2": 15.2, "spin_polarisation_of_current_percent": 73}, "ground_state": {"method": "r²SCAN", "program": "dft", "energy_above_hull_meV_per_atom": 64, "magnetic_order": "ferromagnetic"}, "notes_on_the_results": {"notes": ["The plasma frequency is 4.94 eV along a, 4.63 along b and 4.46 normal to the ab plane, with a root mean square of 4.68.", "The resistivity times λ is 13.1 × 10⁻¹⁶ Ω m² at 11° from the normal to the bc plane, 14.1 at 11° from c and 15.2 along b, with a harmonic mean of 14.0.", "The mean plasma frequency is 4.35 eV for the majority spin and 1.73 eV for the minority spin, which add in squares. In these sums the two spins have 0.14 and 0.45 states per eV and atom, with root-mean-square velocities of 8.68 and 1.90 × 10⁵ m/s. With one relaxation time, the current's spin polarisation is 73%, in favour of the majority spin."]}, "run_times": {"this_property": ["r²SCAN single point with band energies, 86 runs (12 atoms, 576 k-points, spin-polarised): from 50 s to 2.6 min (both of those: bands at 319 k-points) on 16 vCPUs (Intel Xeon), summing to 1.9 h.", "BoltzTraP2, band interpolation and Boltzmann transport, 4 runs (12 atoms, 14 bands): from 16 s (144 irreducible k-points) to 53 s (2,380 irreducible k-points) on 4 vCPUs (AMD EPYC), summing to 1.9 min.", "BoltzTraP2, band interpolation and Boltzmann transport, 2 runs (12 atoms, 14 bands): 2.3 min (6,794 irreducible k-points) and 11 min (14,336 irreducible k-points) on 32 vCPUs.", "Together these used 38 vCPU-hours."]}}